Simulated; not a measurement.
{"formula": "Ba2ScSbO6", "space_group": "Fm-3m", "property": "point defect", "of": {"defect": "Mn on Sc's site"}, "method": {"name": "r²SCAN supercell at one k-point, searched from several starting structures in PBEsol, corrected for its size, and set against HSE06's band edges", "program": "VASP 6.6.1, with our DFT code for the band edges and the permittivity, and pydefect 0.10.1 for the correction", "known_error": "Twenty-nine levels of Ti to Cu, nearly all in tetrahedral semiconductors, were 0.2 eV from measured ones on average, but both in gaps of over 3.5 eV were 0.8 too high; formation energies were 0.5 eV off for Schottky and Frenkel pairs, nearly all in halides, and a like calculation of neutral oxygen vacancies was 0.8 eV off."}, "notes": ["The remaining notes are on the crystal's structure and ground state.", "The gap in r²SCAN is typically 20 to 30% too narrow, by our tests."], "caution": "Some of these results are doubtful; see the notes after them.", "structure": {"cell": {"a": 8.221}, "sites": [["Ba", "8c", 0.25, 0.25, 0.25], ["Sc", "4a", 0, 0, 0], ["Sb", "4b", 0.5, 0.5, 0.5], ["O", "24e", 0.257, 0, 0]], "relaxed_in": "r²SCAN", "starting_structure": "a calculated one from the Materials Cloud three-dimensional crystals database, as copied in the data set Massive Atomic Diversity"}, "values": {"host_band_gap_eV": 5.34, "stable_charges": null, "transition_levels": [{"charges": "+4/+2", "above_valence_band_eV": null, "below_conduction_band_eV": null}], "formation_energy_with_fermi_level_at_valence_band_top_eV": {"+4": -1.77, "+2": null}, "formation_energy_with_fermi_level_in_mid_gap_eV": null, "growth_for_these_energies": {"favours_the_defect": "most", "chemical_potentials_from_elements_at_0_K_eV": {"Mn": -1.73, "Sc": -6.8}, "in_equilibrium_with": ["solid BaMnO₃ from the Materials Project", "solid Ba₃MnSb₂O₉ from the Materials Project"]}}, "ground_state": {"method": "r²SCAN", "program": "our DFT code", "energy_above_hull_meV_per_atom": 0, "magnetic_order": "none"}, "notes_on_the_results": {"notes": ["Charges from +4 to −4 were calculated, in a supercell of 60 atoms whose images lie 10.1 Å apart. There, at one mean-value k-point, away from Γ, VASP relaxed 47 defect structures with PBEsol, and then, with r²SCAN, the best at each charge that the defect held. A relaxation stops, often at its first step in the second functional, once it is predicted to gain under 4 meV more in the first or 8 meV in the second, and that gain is counted. One that runs out of steps may have up to 50 meV left. The size correction (after Kumagai and Oba) uses a static permittivity of 20.", "Aligned by the mean electrostatic potential, HSE06's valence-band top lies 0.79 eV below r²SCAN's, and its conduction-band bottom 0.46 eV above r²SCAN's, whose gap is 4.09 eV with the supercell's settings. These values leave out spin–orbit coupling, which hardly changes the ground state's gap. Unless it is said below, a deep level stays put while those edges move, so its depth changes by that edge's shift.", "At a charge of +4, it has 6 O at 1.85 to 1.90 Å, where Sc had 6 O at 2.11 Å. At a charge of +1, with three unpaired electrons and 95% of the atoms' spin on one Mn, it has 6 O at 1.98 to 2.01 Å, where Sc had 6 O at 2.11 Å. At a charge of 0, with four unpaired electrons and 94% of the atoms' spin on one Mn, it has 6 O at 1.98 to 2.13 Å, where Sc had 6 O at 2.11 Å. At a charge of −1, with five unpaired electrons and 93% of the atoms' spin on one Mn, it has 6 O at 2.15 Å, where Sc had 6 O at 2.11 Å. At a charge of −3, with five unpaired electrons and 92% of the atoms' spin on one Mn, it has 6 O at 1.99 to 2.17 Å, where Sc had 6 O at 2.11 Å.", "The following capture's numbers are only for information, and aren't settled, since the energy of one of its two charges isn't. At a charge of 0 the defect can capture an electron from the conduction-band bottom, which frees 3.00 eV. The atoms then move, by 1.8 amu^½ Å in mass-weighted distance, and give 1.02 eV to phonons, so the emission peaks at 1.97 eV. Of that relaxation, 0.39 eV is the correction for the cell's size, mostly for the ions' polarisation beyond it. The motion and its forces are only those within the cell. By the forces that set off that motion, the phonons' mean energy is 69 meV, and so the Huang–Rhys factor is 15. That makes the band 0.62 eV wide at half its height in the cold, and 0.67 eV at 300 K. The two states' parabolas cross 0.95 eV up, which is the classical barrier to capture without light. Any error in HSE06's gap passes into these energies.", "Where Mn has a partly filled d or f shell, its levels are less sure, since r²SCAN misplaces such a shell. At a charge of +4 a state with two unpaired electrons lay lowest in PBEsol, but had some of its charge in a band. So the one that was kept, with no unpaired electrons, may be an excited state, and that charge more stable than it seems.", "These further numbers aren't settled. States at a charge of +3 and +2 aren't counted, since some of the charge is in a band. If they are counted, then by r²SCAN's own states, at +4, +3, +2, +1, 0, −1, −2, −3 and −4, (+3/+2) lies 0.43 eV inside the valence band, (+4/+1) lies 0.03 eV above the valence-band top and the metastable (+4/+3) lies 0.77 eV above the valence-band top. A carrier in a wide orbital is counted from its band edge there, and moves with it from r²SCAN to HSE06. The energy of so spread a hole depends on the cell. At its one k-point, the perfect crystal's highest filled level lies 0.12 eV below the valence-band top.", "A charge of +3 may be stable too, since there is only a bound on its energy. Whether a charge more negative than +2 is stable isn't known, since that turns on an energy that this method can't give.", "These numbers aren't settled, and are only for information. The charges that came out stable are +4, +1, 0, −1, −3 and −4. With the Fermi level at the valence-band top, the formation energy came out at 8.49 eV or less at a charge of +2, −1.70 eV at +1, 0.16 eV at 0, 2.50 eV at −1, 7.45 eV at −2, 11.81 eV at −3 and 17.11 eV at −4. A bound isn't a run's energy, but that of the next charge with a weakly bound carrier added. Counted from the valence-band top, the runs put the level (+4/+1) at 0.03 eV, the level (+1/0) at 1.86 eV, the level (0/−1) at 2.35 eV, the level (−1/−3) at 4.65 eV and the level (−3/−4) at 5.30 eV. In mid-gap the formation energy came out at −0.17 eV.", "O₂ is taken as no richer than at 1000 K and 1 bar, and all else is at 0 K. With the Fermi level less than 0.44 eV above the valence-band top its energy is below zero, so it would form until it had pushed the Fermi level back.", "Only the nearest neighbours are listed, so longer bonds may be left out. HSE06 often makes so wide a gap too narrow, by a few tenths of an eV or, in the widest, by over 2 eV, so levels may lie further from one edge or both than is given, and one just inside the true gap may be missed. The edges' error also passes into the formation energies of charged states, and of those with a shallow or localised carrier."]}, "run_times": {"this_property": ["Our DFT code, HSE06 single point (10 atoms, 4×4×4 k-mesh): 12 s on 16 vCPUs (Intel Xeon).", "Our DFT code, r²SCAN single point with band energies (10 atoms, 5×5×5 k-mesh, bands at 4 k-points): 8 s on 4 vCPUs (Intel Xeon).", "Our DFT code, r²SCAN DFPT Γ-point phonons, permittivity and Born charges with their ground state (10 atoms, 4×4×4 k-mesh, further k-points of its own for the field's response): 37 s on 4 vCPUs (AMD EPYC).", "pydefect, finite-size charge corrections, 52 runs: 2 to 4 s each on 4 vCPUs, summing to 2.3 min.", "Its runs, timed or not, include those on the perfect crystal, and any on an element, but not those behind its hull of competing phases."]}}